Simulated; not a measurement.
{"formula": "YbPb2P2", "space_group": "R-3m", "property": "relaxed structure and formation energy", "method": {"name": "r²SCAN+rVV10", "program": "dft", "known_error": "On layered crystals in our tests, it missed measured formation enthalpies by 0.08 eV per atom and volumes by 1.9% on average. Its competing phases and elements may have used any of our builds. Put on one zero, their energies agreed within 0.13 meV per atom in nine of ten, but about one magnetic run in fifty ended in another state."}, "notes": ["A learned potential took the relaxation's first steps, and DFT finished it. No distortion of lower symmetry was looked for, except any that an order of spins or orbitals brings, so the crystal may be unstable against one.", "The hull is built from a list of measured and predicted phases of these elements, in the same method. Most of those were relaxed by a learned potential and then loosely by DFT, which in a few left the potential's cell as it was.", "Without spin–orbit coupling, which lowers free atoms of Tl, Pb, Bi and Po, the cohesive energy is too high.", "The states at the Fermi level are averaged over about 0.1 eV.", "The formation energy is relative to fcc Yb, fcc Pb and black P (measured enthalpies usually start from red P or else from white P, which lies higher).", "Our list of phases has no other structure of this formula, so none was compared.", "r²SCAN binds trivalent Yb too weakly, by about 0.6 eV for each Yb atom beyond its usual error, and divalent YbCl₂ by 0.4, in our tests against measurement."], "caution": "Some of these results are doubtful; see the notes after them.", "structure": {"cell": {"a": 4.068, "c": 27.51}, "sites": [["Yb", "3a", 0, 0, 0], ["Pb", "6c", 0, 0, 0.2211], ["P", "6c", 0, 0, 0.3921]], "relaxed_in": "r²SCAN+rVV10", "before_relaxation": {"source": "a calculated one from the Alexandria database", "space_group": "R-3m", "cell": {"a": 4.107, "c": 28.36}, "sites": [["Yb", "3a", 0, 0, 0], ["Pb", "6c", 0, 0, 0.2218], ["P", "6c", 0, 0, 0.3934]]}}, "values": {"formation_energy_eV_per_atom": -0.655, "energy_above_hull_meV_per_atom": 0, "cohesive_energy_eV_per_atom": 3.76, "band_gap_eV": 0.0, "states_at_fermi_level_per_eV_per_atom": 0.14, "unenhanced_sommerfeld_coefficient_mJ_per_K2_per_mol_of_atoms": 0.34, "density_g_per_cm3": 8.2, "volume_Å3_per_atom": 26.29, "magnetic_order": "none", "formation_energy_with_spin_orbit_eV_per_atom": -0.605, "band_gap_with_spin_orbit_eV": 0.0, "states_at_fermi_level_with_spin_orbit_per_eV_per_atom": 0.32, "dimensions_of_bonding": 2, "is_polar": false, "nearest_neighbours_Å": {"Pb–P": 2.77, "Yb–P": 2.85}, "neighbours": {"Yb": "6 P at 2.85 Å [YbP₆ octahedron]", "Pb": "3 P at 2.77 Å [PbP₃ trigonal pyramid]", "P": "3 Pb at 2.77 Å and 3 Yb at 2.85 Å"}, "shortest_distances_of_other_pairs_Å": {"Pb–Pb": 3.81, "Yb–Pb": 3.88}, "lowest_mixture_of_other_formulas": [{"formula": "Pb", "share_of_atoms": 0.4}, {"formula": "Yb5P8", "space_group": "C2/m", "share_of_atoms": 0.371, "formation_energy_eV_per_atom": -1.182, "structure_is_by_analogy": true}, {"formula": "YbP3", "space_group": "P-1", "share_of_atoms": 0.229, "formation_energy_eV_per_atom": -0.828, "structure_is_by_analogy": true}], "energy_above_that_mixture_meV_per_atom": -27}, "notes_on_the_results": {"notes": ["The values with spin–orbit coupling rest on a further run, with no atom moved. All the others leave it out. In our tests on four compounds of Pb, formation energies lay 0.12 eV per atom below measured enthalpies on average without the coupling, and 0.03 below with it. The coupling's change in the states at the Fermi level is only rough, above all near a band's edge, since its tetrahedra aren't corrected for the bands' curvature.", "Through its 6 P, Yb shares edges with 6 Yb and 6 Pb, and corners with 6 Pb. Through its 3 P, Pb shares edges with 3 Yb, and corners with 3 Yb and 6 Pb (Pb–P–Pb 94°).", "The strongest bonds, judged by their lengths, form layers, and the shortest contact between those is Pb–Pb at 3.81 Å.", "No moments survive from a start with parallel spins. The first, coarse run had moments, which died in the relaxation.", "It has no gap, as the valence and conduction bands overlap, by at least 0.41 eV. r²SCAN puts ytterbium's filled 4f states too high, which often closes a gap. In that functional the crystal's electrons nearly fill whole bands, so the real one may well be a semiconductor.", "With spin–orbit coupling it has no gap, as the valence and conduction bands overlap by at least 0.16 eV. Without it there is none, as they overlap by at least 0.41 eV. The two overlaps come from different k-points, so a change in them needn't all be the coupling's."]}, "run_times": {"relaxation_and_ground_state": ["The learned potential PET-MAD, first guess at the structure, which DFT may not use (5 atoms): 13 s on 4 vCPUs (Intel Xeon).", "r²SCAN+rVV10 single point, 3 runs (5 atoms): from 13 s (100 k-points, spin-polarised) to 22 s (338 k-points, spin-polarised, light settings) on 4 vCPUs (Intel Xeon), summing to 49 s.", "r²SCAN+rVV10 relaxation, 3 runs (5 atoms): from 12 s (722 k-points, 6 steps) to 17 s (338 k-points, spin-polarised, 7 steps) on 16 vCPUs (Intel Xeon), summing to 44 s.", "r²SCAN+rVV10 single point with band energies, 2 runs (5 atoms, 432 k-points): 7 s (bands at 208 k-points) and 15 s (bands at 610 k-points) on 16 vCPUs (Intel Xeon).", "r²SCAN+rVV10 single point with band energies, 2 runs (5 atoms, 432 k-points, bands at 22 k-points): 10 s each on 4 vCPUs (Intel Xeon).", "r²SCAN+rVV10 single point with density of states (5 atoms, 196 k-points, 1,568-point k-mesh for the density of states): 16 s on 4 vCPUs (Intel Xeon).", "r²SCAN+rVV10+SOC single point with density of states (5 atoms, 196 k-points, 1,568-point k-mesh for the density of states): 7 s on 16 vCPUs (AMD EPYC).", "r²SCAN+rVV10+SOC single point with band energies (5 atoms, 196 k-points, bands at 11 k-points): 11 s on 16 vCPUs (Intel Xeon).", "Together these used 29 vCPU-minutes."]}}